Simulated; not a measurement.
{"formula": "Sr3AlGe2", "space_group": "Pnma", "property": "relaxed structure and formation energy", "method": {"name": "r²SCAN", "program": "dft", "known_error": "On alloys and other crystals with few anions or none in our tests, it missed measured formation enthalpies by 0.05 eV per atom and volumes by 1.5% on average. Its competing phases and elements may have used any of our builds. Put on one zero, their energies agreed within 0.13 meV per atom in nine of ten, but about one magnetic run in fifty ended in another state."}, "notes": ["A learned potential took the relaxation's first steps, and DFT finished it. No distortion of lower symmetry was looked for, except any that an order of spins or orbitals brings, so the crystal may be unstable against one.", "A label such as Sr1 counts that element's sites, in the structure's order.", "The formation energy is relative to fcc Sr (ferromagnetic in r²SCAN, unlike the real metal; the moments lower that metal by about 8 meV per Sr atom), fcc Al and diamond Ge.", "Our list of phases has no other structure of this formula, so none was compared."], "caution": "Some of these results are doubtful; see the notes after them.", "structure": {"cell": {"a": 12.497, "b": 4.444, "c": 13.143}, "sites": [["Sr", "4c", 0.0734, 0.25, 0.1136], ["Sr", "4c", 0.1874, 0.25, 0.8035], ["Sr", "4c", 0.3746, 0.25, 0.0559], ["Al", "4c", 0.1401, 0.25, 0.3594], ["Ge", "4c", 0.303, 0.25, 0.4794], ["Ge", "4c", 0.4614, 0.25, 0.8193]], "relaxed_in": "r²SCAN", "before_relaxation": {"source": "a calculated one from the Alexandria database", "space_group": "Pnma", "cell": {"a": 12.589, "b": 4.449, "c": 13.19}, "sites": [["Sr", "4c", 0.0731, 0.25, 0.1149], ["Sr", "4c", 0.1883, 0.25, 0.8024], ["Sr", "4c", 0.3767, 0.25, 0.0558], ["Al", "4c", 0.1399, 0.25, 0.3586], ["Ge", "4c", 0.3023, 0.25, 0.4812], ["Ge", "4c", 0.4627, 0.25, 0.8191]]}}, "values": {"formation_energy_eV_per_atom": -0.59, "energy_above_hull_meV_per_atom": 44, "cohesive_energy_eV_per_atom": 3.38, "band_gap_eV": 0.0, "states_at_fermi_level_per_eV_per_atom": 0.16, "unenhanced_sommerfeld_coefficient_mJ_per_K2_per_mol_of_atoms": 0.37, "density_g_per_cm3": 3.96, "volume_Å3_per_atom": 30.41, "magnetic_order": "antiferromagnetic", "kind_of_order_is_decided_in_this_method": true, "net_moment_μB_per_formula_unit": 0.0, "dimensions_of_bonding": 3, "is_polar": false, "nearest_neighbours_Å": {"Al–Ge": 2.58, "Sr–Al": 3.18, "Sr–Ge": 3.21}, "neighbours": {"Sr1": "5 Ge (2 at 3.23, 2 at 3.53 and 1 at 3.59 Å), 1 Al at 3.34 Å and 5 Sr (1 at 3.84, 2 at 4.09 and 2 at 4.15 Å)", "Sr2": "2 Al at 3.18 Å, 4 Ge (2 at 3.21, 1 at 3.25 and 1 at 3.43 Å) and 5 Sr (2 at 4.02, 1 at 4.06 and 2 at 4.09 Å)", "Sr3": "5 Ge (1 at 3.29, 2 at 3.30 and 2 at 3.44 Å), 3 Al (2 at 3.41 and 1 at 3.50 Å) and 6 Sr at 3.84 to 4.11 Å", "Al": "3 Ge (1 at 2.58 and 2 at 2.61 Å) and 6 Sr at 3.18 to 3.50 Å", "Ge1": "1 Al at 2.58 Å and 7 Sr at 3.21 to 3.59 Å", "Ge2": "2 Al at 2.61 Å (117° apart) and 7 Sr at 3.25 to 3.53 Å"}, "lowest_mixture_of_other_formulas": [{"formula": "Sr3Al2Ge2", "space_group": "Immm", "share_of_atoms": 0.583, "formation_energy_eV_per_atom": -0.602, "structure_is_from": "the Materials Project"}, {"formula": "Sr2Ge", "space_group": "Pnma", "share_of_atoms": 0.25, "formation_energy_eV_per_atom": -0.649, "structure_is_from": "the Materials Project"}, {"formula": "SrGe", "space_group": "Cmcm", "share_of_atoms": 0.167, "formation_energy_eV_per_atom": -0.721, "structure_is_from": "the Materials Project"}], "energy_above_that_mixture_meV_per_atom": 44}, "notes_on_the_results": {"notes": ["The hull is built from a list of measured and predicted phases of these elements, in the same method. Most of those were relaxed by a learned potential and then loosely by DFT, which in a few left the potential's cell as it was. Unlike the crystal, the competing phases and elements weren't searched for opposed orders of spins that no one atom holds, which could lower some of them.", "The states at the Fermi level are averaged over about 0.1 eV. Its bands overlap so little that this average may be what gives it most of them, so they and the Sommerfeld coefficient are only rough.", "The relaxed crystal is itself among the listed phases, one from Alexandria.", "Each spin is spread over several atoms or lies between them. The spin density's absolute value adds up to 0.69 μB per formula unit, and the moments within atomic spheres, without their signs, to 0.10. The state that counts as parallel spins has a net moment of 0.46 μB per formula unit. DFT often gives a metal weak moments that the real one lacks, so this one's may not be real.", "It has no gap, as the valence and conduction bands overlap, by at least 0.05 eV.", "Another opposed order of its spins, which wasn't relaxed, may lie as low, and would have somewhat different moments and bands."]}, "run_times": {"relaxation_and_ground_state": ["The learned potential PET-MAD, first guess at the structure, which DFT may not use (24 atoms): 11 s on 4 vCPUs (Intel Xeon).", "r²SCAN single point, 16 runs: from 20 s (24 atoms, 60 k-points, light settings) to 2.8 min (24 atoms, 126 k-points, spin-polarised) on 4 vCPUs, summing to 23 min.", "r²SCAN relaxation, 2 runs (24 atoms, 48 k-points, 6 steps): 1.8 min and 3.1 min (spin-polarised) on 4 vCPUs (Intel Xeon 6975P-C).", "r²SCAN single point, 22 runs (spin-polarised, light settings): from 76 s (24 atoms, 24 k-points) to 11 min (48 atoms, 12 k-points) on 4 vCPUs (Intel Xeon), summing to 79 min.", "r²SCAN single point, 6 runs (48 atoms, 72 k-points, spin-polarised): 1.9 to 13 min each on 16 vCPUs (Intel Xeon), summing to 33 min.", "r²SCAN single point with band energies, 2 runs (48 atoms, 72 k-points, spin-polarised): 2.5 min (bands at 30 k-points) and 9.1 min (bands at 70 k-points) on 16 vCPUs (Intel Xeon).", "Together these used 19 vCPU-hours."]}}